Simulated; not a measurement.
{"formula": "KAuS5", "space_group": "Ibam", "property": "point defect", "of": {"defect": "interstitial H"}, "method": {"name": "r²SCAN supercell at one k-point, searched from several starting structures in PBEsol, corrected for its size, and set against HSE06's band edges", "program": "VASP 6.6.1, with our DFT code for the band edges and the permittivity, and pydefect 0.10.1 for the correction"}, "notes": ["Charges from +1 to −1 were calculated, in a supercell of 56 atoms whose images lie 10.4 Å apart. There, at one mean-value k-point, away from Γ, VASP relaxed twelve defect structures with PBEsol, and then, with r²SCAN, the best at each charge that the defect held. A relaxation stops, often at its first step in the second functional, once it is predicted to gain under 4 meV more in the first or 8 meV in the second, and that gain is counted. One that runs out of steps may have up to 50 meV left. The size correction (after Kumagai and Oba) uses a static permittivity of 5.6 to 8.1 by axis.", "H₂ is taken as no richer than at 1000 K and 1 bar, and all else is at 0 K. Steam and hydrogen's other gaseous compounds are counted only as solids at 0 K, so in a crystal that hydrogen reduces easily the true formation energy is higher.", "Only its likeliest places were calculated, so a lower one may have been missed. Only the nearest neighbours are listed, so longer bonds may be left out. HSE06 often makes so wide a gap too narrow, by a few tenths of an eV or, in the widest, by over 2 eV, so levels may lie further from one edge or both than is given, and one just inside the true gap may be missed. The edges' error also passes into the formation energies of charged states, and of those with a shallow or localised carrier.", "The remaining notes are on the crystal's structure and ground state.", "The gap in r²SCAN is typically 20 to 30% too narrow, by our tests."], "caution": "Some of these results are doubtful; see the notes after them.", "values": {"host_band_gap_eV": 2.62, "stable_charges": [1, 0, -1], "transition_levels": [{"charges": "+1/0", "above_valence_band_eV": 0.93, "below_conduction_band_eV": 1.69}, {"charges": "0/-1", "above_valence_band_eV": 1.36, "below_conduction_band_eV": 1.26}], "formation_energy_with_fermi_level_at_valence_band_top_eV": {"+1": 0.39, "0": 1.32, "-1": 2.67}, "formation_energy_with_fermi_level_in_mid_gap_eV": 1.32, "growth_for_these_energies": {"favours_the_defect": "most", "chemical_potentials_from_elements_at_0_K_eV": {"H": -0.71}, "in_equilibrium_with": ["H₂ gas at 1000 K and 1 bar"]}, "unpaired_electrons": {"+1": 0, "0": 1, "-1": 0}, "capture_of_a_carrier": {"charge_before": -1, "captures": "hole", "zero_phonon_line_eV": 1.36, "relaxation_energy_eV": 0.29, "mean_phonon_energy_meV": null, "huang_rhys_factor": null, "classical_barrier_to_nonradiative_capture_eV": null, "emission_peak_if_radiative_eV": 1.07, "emission_width_at_300_K_eV": 0.37}}, "structure": {"cell": {"a": 8.463, "b": 10.869, "c": 15.601}, "sites": [["K", "4a", 0, 0, 0.25], ["K", "4d", 0.5, 0, 0], ["Au", "8g", 0, 0.3633, 0.25], ["S", "8j", 0.0669, 0.161, 0], ["S", "16k", 0.2006, 0.3608, 0.1493], ["S", "16k", 0.2086, 0.1795, 0.1072]], "relaxed_in": "r²SCAN", "starting_structure": "a measured one from the Crystallography Open Database"}, "ground_state": {"method": "r²SCAN", "program": "our DFT code", "energy_above_hull_meV_per_atom": 0, "magnetic_order": "none"}, "notes_on_the_results": {"notes": ["Aligned by the mean electrostatic potential, HSE06's valence-band top lies 0.36 eV below r²SCAN's, and its conduction-band bottom 0.26 eV above r²SCAN's, whose gap is 2.00 eV with the supercell's settings. These values leave out spin–orbit coupling, which narrows the ground state's gap by 0.06 eV. Unless it is said below, a deep level stays put while those edges move, so its depth changes by that edge's shift.", "At a charge of +1, it has 1 S at 1.46 Å. At a charge of 0, with one unpaired electron and 63% of the atoms' spin on one S and one Au, it has 1 S at 1.37 Å, and one S atom has moved 0.7 Å away from it. At a charge of −1, it has 1 S at 1.40 Å, and one S atom has moved 1.3 Å away from it.", "At a charge of −1 the defect can capture a hole from the valence-band top, which frees 1.36 eV. The atoms then rearrange, by 13.5 amu^½ Å in mass-weighted distance, and give 0.29 eV to phonons, so the emission peaks at 1.07 eV. Of that relaxation, 0.09 eV is the correction for the cell's size, mostly for the ions' polarisation beyond it. The motion and its forces are only those within the cell. An atom moves by 1.5 Å or more, so that distance is too long if a like site lies nearer. By the forces that set off that motion, the phonons' mean energy is 78 meV, and so the Huang–Rhys factor is 3.7. That makes the band 0.36 eV wide at half its height in the cold, and 0.37 eV at 300 K. The two states' parabolas cross 0.97 eV up, which is the classical barrier to capture without light. Any error in HSE06's gap passes into these energies. One pair of parabolas doesn't describe so long a move, so the phonons' energy, the Huang–Rhys factor and the barrier can't be trusted. In our tests in GaN, this method's emission peaks were 0.15 to 0.9 eV too low.", "In r²SCAN the lowest state at a charge of −1 came from the proton's own structure, and lies 0.34 eV below the best from the other starting structures. From +1 to that state the H stays bonded to S, and one S–S bond lengthens from 2.18 to 3.54 Å.", "H is bonded at −1 as it is at +1, so it isn't a hydride there, and the two electrons are on the host."], "on_the_method": {"known_error": "This sort of defect wasn't checked systematically, but donors' levels deeper than 0.1 eV were 0.4 eV from measured ones on average, and anion vacancies' 0.6 eV; formation energies were 0.5 eV off for Schottky and Frenkel pairs, nearly all in halides, and a like calculation of neutral oxygen vacancies was 0.8 eV off."}}, "run_times": {"this_property": ["Our DFT code, r²SCAN single point (28 atoms, 16 k-points): 8 s on 4 vCPUs (AMD EPYC).", "Our DFT code, HSE06 single point (28 atoms, 16 k-points): 84 s on 32 vCPUs (Intel Xeon).", "Our DFT code, r²SCAN single point with band energies (28 atoms, 36 k-points, bands at 4 k-points): 13 s on 16 vCPUs (Intel Xeon).", "Our DFT code, r²SCAN DFPT Γ-point phonons, permittivity and Born charges with their ground state (28 atoms, 24 k-points, further k-points of its own for the field's response): 2.3 min on 16 vCPUs (AMD EPYC).", "pydefect, finite-size charge corrections, 14 runs: 2 s each on 4 vCPUs, summing to 28 s.", "Its runs, timed or not, include those on the perfect crystal, and any on an element, but not those behind its hull of competing phases."]}}